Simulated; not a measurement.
{"pair": "Zr–In", "atomic_numbers": [40, 49], "series": ["Short-range repulsion between Zr and another atom", "Short-range repulsion between In and another atom"], "about": "The energy of two neutral atoms as they're pushed together, over that of the separate atoms in the same method. It sets how an ion scatters and slows in plasma etching, sputtering and implantation. Each value is that of the lowest electronic state found with the nuclei at rest. A real collision can be too fast to stay in that state, and can eject electrons, and in a solid the neighbours change the last few eV.", "method": "All-electron calculations in PySCF, spin-unrestricted, with scalar relativity (spin-free X2C), Gaussian nuclei, density fitting and no spin–orbit coupling. The basis is Dyall's uncontracted all-electron triple-zeta one, to which we added even-tempered diffuse functions, and d and f functions in its gaps. It has no counterpoise correction. Of the functionals, r²SCAN is the main one, and only ωB97M-V has a term for dispersion.", "search": "At each distance r²SCAN searched the spins and the numbers of filled σ, π, δ and φ orbitals, in the like double-zeta basis, with real orbitals and the symmetry C2v. It moved one electron at a time, tried the neighbouring distances' configurations and orbitals, and tried opposite spins on the two atoms. The other methods ranked up to twelve of its configurations within 2 eV of its lowest, in that basis. Its own lowest few and each of theirs were then run in the triple-zeta basis, where each method gives its lowest. They all start from r²SCAN's orbitals, so they can miss a state that it puts higher or lacks, as where Hartree–Fock would part the two spins further, or slide into another of the same symmetry. No solution's stability was tested, so one may be a saddle point, and too high. For each free atom, up to eight within 2 eV were run in every method. A d-block atom was also run from every high-spin filling of its s and d orbitals, and of their hybrids. Under about 100 eV, Hartree–Fock then made a like search of its own for the pair, and gives the lower of its two results. MP2 and CCSD(T) weren't run on that search's states.", "correlated_methods": "CCSD(T) is unrestricted MP2 in the triple-zeta basis, plus the difference between CCSD(T) and MP2 in the double-zeta one, without its highest empty orbitals. For the pair it's the lowest over the configurations that are lowest in r²SCAN, ωB97M-V or MP2. A run with an amplitude over 0.6 has broken down, and isn't counted, for the pair or for an atom. CCSD(T) also needs the same Hartree–Fock determinant in both bases. So under 100 eV it isn't given where a jump in the difference between their MP2 correlation energies suggests otherwise, as at about 0.2% of points. MP2 and CCSD(T) correlate the outer 23 of the 89 electrons, and are given only at distances where a gap still lies between those and the rest. In MP2 tests of four heavy pairs that freeze shallow shells, that raised the repulsion by up to 4% at 20 to 110 eV, and by up to 16% at a few eV.", "formulas": "ZBL, Kr–C and Molière aren't calculations of this pair. They're the general screened Coulomb formulas that simulators of sputtering and implantation use, with the last two on Firsov's screening length, as in SDTrimSP's manual (Mutzke et al., report IPP 2019-02).", "numerical_checks": "A sample of 89 pairs was searched again, about twice as widely. Atoms with open d shells are the hardest to search, and there is one such atom in 39 of those pairs, and two in 14. Of the sample's 1845 distances, the second search was over 0.05 eV lower at 5 (at worst by 0.08 eV, for Mg–La at 2.2 Å, or 4% of its energy of 2.11 eV), and the first at 4 (at worst by 0.12 eV, for Br–Zr at 2 Å, or 7.1% of its energy of -1.67 eV). At 24 test geometries of 12 pairs, a much finer grid, exact integrals on the same density, and dropping fewer nearly dependent functions each moved r²SCAN's repulsion by at most 0.004 eV, and at most 0.7%.", "lab_check": "This sort of pair hasn't been checked against measurements, which we have only for pairs of noble gases. Pairs of noble gases missed our check against 26 curves of 14 pairs, which were fitted to the scattering of fast beams between 1954 and 1974, and mostly come from one review (Leonas, Sov. Phys. Usp. 15, 266 (1973)). At the middles of those curves, from 0.4 to 78 eV, r²SCAN's closest approach is off by a mean 5.4% (the mark was 5%, the signed mean is +3.7% and the worst 13%), CCSD(T)'s by 5.4% and the ZBL formula's by 9.7%. In its changes between pairs, of a mean 0.61 Å, r²SCAN is off by 21% (the mark was a third), with the right sign in 219 of the 222 over 0.1 Å.", "doubts": ["CCSD(T) puts the free Zr atom's configuration that is lowest in r²SCAN 0.7 eV over another. So the two methods' curves end in unlike atoms, and r²SCAN's last few eV are less sure, as are the formulas' errors against them.", "Some of these results are doubtful; see the notes after them."], "free_atoms_in_r²SCAN": {"Zr": {"spin": 4, "highest_filled_level_eV": -3.19, "spin_in_other_methods": {"LDA": 2, "ωB97M-V": 2, "Hartree–Fock": 2, "MP2": 2, "CCSD(T)": 2}}, "In": {"spin": 1, "highest_filled_level_eV": -3.06}}, "energies_eV": [{"distance_Å": 0.3, "r²SCAN": 11467.1, "LDA": 11439.0, "PBE0": 11459.9, "ωB97M-V": 11466.8, "Hartree–Fock": 11480.2, "MP2": 11479.5, "CCSD(T)": 11479.7, "ZBL": 11779.2, "Kr–C": 11142.8, "Molière": 11874.4}, {"distance_Å": 0.35, "r²SCAN": 7881.6, "LDA": 7857.9, "PBE0": 7877.0, "ωB97M-V": 7882.6, "Hartree–Fock": 7899.7, "MP2": 7896.8, "CCSD(T)": 7897.3, "ZBL": 7877.4, "Kr–C": 7436.6, "Molière": 8296.1}, {"distance_Å": 0.4, "r²SCAN": 5443.3, "LDA": 5423.5, "PBE0": 5439.1, "ωB97M-V": 5443.1, "Hartree–Fock": 5457.1, "ZBL": 5453.3, "Kr–C": 5125.6, "Molière": 5975.9}, {"distance_Å": 0.45, "r²SCAN": 3861.4, "LDA": 3845.3, "PBE0": 3858.4, "ωB97M-V": 3861.6, "Hartree–Fock": 3873.4, "ZBL": 3881.0, "Kr–C": 3625.9, "Molière": 4399.2}, {"distance_Å": 0.5, "r²SCAN": 2837.4, "LDA": 2824.2, "PBE0": 2834.9, "ωB97M-V": 2837.8, "Hartree–Fock": 2847.1, "ZBL": 2824.7, "Kr–C": 2620.9, "Molière": 3290.6}, {"distance_Å": 0.6, "r²SCAN": 1637.0, "LDA": 1627.1, "PBE0": 1635.3, "ωB97M-V": 1637.7, "Hartree–Fock": 1645.5, "ZBL": 1576.8, "Kr–C": 1442.2, "Molière": 1904.4}, {"distance_Å": 0.7, "r²SCAN": 974.6, "LDA": 966.5, "PBE0": 973.1, "ωB97M-V": 975.2, "Hartree–Fock": 981.8, "ZBL": 927.7, "Kr–C": 836.7, "Molière": 1137.2}, {"distance_Å": 0.8, "r²SCAN": 579.0, "LDA": 572.9, "PBE0": 577.8, "ωB97M-V": 579.5, "Hartree–Fock": 584.3, "ZBL": 567.5, "Kr–C": 504.6, "Molière": 693.9}, {"distance_Å": 0.9, "r²SCAN": 353.7, "LDA": 349.0, "PBE0": 352.8, "ωB97M-V": 354.1, "Hartree–Fock": 357.8, "ZBL": 358.0, "Kr–C": 313.1, "Molière": 430.3}, {"distance_Å": 1.0, "r²SCAN": 224.8, "LDA": 221.0, "PBE0": 224.2, "ωB97M-V": 225.2, "Hartree–Fock": 228.3, "ZBL": 231.7, "Kr–C": 198.4, "Molière": 270.2}, {"distance_Å": 1.1, "r²SCAN": 147.7, "LDA": 144.4, "PBE0": 147.2, "ωB97M-V": 148.0, "Hartree–Fock": 150.9, "MP2": 147.9, "CCSD(T)": 148.9, "ZBL": 153.3, "Kr–C": 127.7, "Molière": 171.4}, {"distance_Å": 1.2, "r²SCAN": 99.16, "LDA": 96.17, "PBE0": 98.75, "ωB97M-V": 99.43, "Hartree–Fock": 102.2, "MP2": 99.33, "CCSD(T)": 100.3, "ZBL": 103.5, "Kr–C": 83.27, "Molière": 109.6}, {"distance_Å": 1.3, "r²SCAN": 67.24, "LDA": 64.58, "PBE0": 66.99, "ωB97M-V": 67.58, "Hartree–Fock": 70.27, "MP2": 67.45, "CCSD(T)": 68.45, "ZBL": 71.08, "Kr–C": 54.8, "Molière": 70.6}, {"distance_Å": 1.4, "r²SCAN": 45.87, "LDA": 43.47, "PBE0": 45.72, "ωB97M-V": 46.24, "Hartree–Fock": 48.85, "MP2": 46.07, "CCSD(T)": 47.0, "ZBL": 49.64, "Kr–C": 36.34, "Molière": 45.74}, {"distance_Å": 1.5, "r²SCAN": 31.33, "LDA": 29.08, "PBE0": 31.19, "ωB97M-V": 31.57, "Hartree–Fock": 34.24, "MP2": 31.5, "CCSD(T)": 32.15, "ZBL": 35.19, "Kr–C": 24.25, "Molière": 29.79}, {"distance_Å": 1.6, "r²SCAN": 21.25, "LDA": 19.22, "PBE0": 21.15, "ωB97M-V": 21.49, "Hartree–Fock": 24.18, "MP2": 21.54, "CCSD(T)": 22.0, "ZBL": 25.29, "Kr–C": 16.26, "Molière": 19.49}, {"distance_Å": 1.8, "r²SCAN": 9.438, "LDA": 7.529, "PBE0": 9.354, "ωB97M-V": 9.65, "Hartree–Fock": 12.14, "MP2": 9.404, "CCSD(T)": 9.81, "ZBL": 13.53, "Kr–C": 7.408, "Molière": 8.433}, {"distance_Å": 2.0, "r²SCAN": 3.737, "LDA": 2.056, "PBE0": 3.628, "ωB97M-V": 3.92, "Hartree–Fock": 5.585, "MP2": 4.048, "CCSD(T)": 3.962, "ZBL": 7.532, "Kr–C": 3.42, "Molière": 3.695}, {"distance_Å": 2.2, "r²SCAN": 0.591, "LDA": -0.364, "PBE0": 0.648, "ωB97M-V": 1.299, "Hartree–Fock": 2.173, "MP2": 0.849, "CCSD(T)": 1.291, "ZBL": 4.322, "Kr–C": 1.595, "Molière": 1.635}, {"distance_Å": 2.4, "r²SCAN": -0.953, "LDA": -1.719, "PBE0": -0.886, "ωB97M-V": -0.21, "Hartree–Fock": 0.471, "MP2": -0.604, "CCSD(T)": -0.274, "ZBL": 2.538, "Kr–C": 0.75, "Molière": 0.73}, {"distance_Å": 2.6, "r²SCAN": -1.588, "LDA": -2.262, "PBE0": -1.507, "ωB97M-V": -0.89, "Hartree–Fock": -0.271, "MP2": -1.098, "CCSD(T)": -1.0, "ZBL": 1.517, "Kr–C": 0.356, "Molière": 0.328}], "closest_approach": {"about": "The turning point of a head-on collision with that energy in the centre-of-mass frame, by interpolating each method's energies.", "values": [{"energy_eV": 1, "distance_Å": {"r²SCAN": 2.164, "LDA": 2.071, "PBE0": 2.168, "ωB97M-V": 2.231, "Hartree–Fock": 2.32, "MP2": 2.186, "CCSD(T)": 2.229, "ZBL": 2.766, "Kr–C": 2.324, "Molière": 2.322}, "formulas'_errors_in_%_of_r²SCAN's_distance": {"ZBL": 27.8, "Kr–C": 7.4, "Molière": 7.3}, "of_the_methods_but_Hartree–Fock": {"spread_in_%_of_r²SCAN's_distance": 7.4, "against_ZBL": "all stop the atoms closer together"}}, {"energy_eV": 3, "distance_Å": {"r²SCAN": 2.037, "LDA": 1.951, "PBE0": 2.033, "ωB97M-V": 2.056, "Hartree–Fock": 2.138, "MP2": 2.053, "CCSD(T)": 2.058, "ZBL": 2.336, "Kr–C": 2.034, "Molière": 2.051}, "formulas'_errors_in_%_of_r²SCAN's_distance": {"ZBL": 14.7, "Kr–C": -0.1, "Molière": 0.7}, "of_the_methods_but_Hartree–Fock": {"spread_in_%_of_r²SCAN's_distance": 5.2, "against_ZBL": "all stop the atoms closer together"}}, {"energy_eV": 10, "distance_Å": {"r²SCAN": 1.786, "LDA": 1.743, "PBE0": 1.784, "ωB97M-V": 1.791, "Hartree–Fock": 1.853, "MP2": 1.785, "CCSD(T)": 1.795, "ZBL": 1.902, "Kr–C": 1.723, "Molière": 1.759}, "formulas'_errors_in_%_of_r²SCAN's_distance": {"ZBL": 6.5, "Kr–C": -3.5, "Molière": -1.5}, "of_the_methods_but_Hartree–Fock": {"spread_in_%_of_r²SCAN's_distance": 2.9, "against_ZBL": "all stop the atoms closer together"}}, {"energy_eV": 30, "distance_Å": {"r²SCAN": 1.511, "LDA": 1.492, "PBE0": 1.51, "ωB97M-V": 1.513, "Hartree–Fock": 1.538, "MP2": 1.513, "CCSD(T)": 1.518, "ZBL": 1.548, "Kr–C": 1.447, "Molière": 1.498}, "formulas'_errors_in_%_of_r²SCAN's_distance": {"ZBL": 2.4, "Kr–C": -4.2, "Molière": -0.9}, "of_the_methods_but_Hartree–Fock": {"spread_in_%_of_r²SCAN's_distance": 1.7, "against_ZBL": "all stop the atoms closer together"}}, {"energy_eV": 100, "distance_Å": {"r²SCAN": 1.198, "LDA": 1.19, "PBE0": 1.197, "ωB97M-V": 1.199, "Hartree–Fock": 1.206, "MP2": 1.198, "CCSD(T)": 1.201, "ZBL": 1.209, "Kr–C": 1.157, "Molière": 1.221}, "formulas'_errors_in_%_of_r²SCAN's_distance": {"ZBL": 0.9, "Kr–C": -3.4, "Molière": 1.9}, "of_the_methods_but_Hartree–Fock": {"spread_in_%_of_r²SCAN's_distance": 0.9, "against_ZBL": "all stop the atoms closer together"}}, {"energy_eV": 300, "distance_Å": {"r²SCAN": 0.935, "LDA": 0.932, "PBE0": 0.935, "ωB97M-V": 0.936, "Hartree–Fock": 0.938, "ZBL": 0.94, "Kr–C": 0.909, "Molière": 0.977}, "formulas'_errors_in_%_of_r²SCAN's_distance": {"ZBL": 0.5, "Kr–C": -2.8, "Molière": 4.5}, "of_the_methods_but_Hartree–Fock": {"spread_in_%_of_r²SCAN's_distance": 0.4, "against_ZBL": "all stop the atoms closer together"}}, {"energy_eV": 1000, "distance_Å": {"r²SCAN": 0.695, "LDA": 0.693, "PBE0": 0.695, "ωB97M-V": 0.695, "Hartree–Fock": 0.696, "ZBL": 0.685, "Kr–C": 0.666, "Molière": 0.726}, "formulas'_errors_in_%_of_r²SCAN's_distance": {"ZBL": -1.4, "Kr–C": -4.1, "Molière": 4.4}, "of_the_methods_but_Hartree–Fock": {"spread_in_%_of_r²SCAN's_distance": 0.2, "against_ZBL": "all stop the atoms farther apart"}}, {"energy_eV": 3000, "distance_Å": {"r²SCAN": 0.4907, "LDA": 0.4899, "PBE0": 0.4905, "ωB97M-V": 0.4907, "Hartree–Fock": 0.4912, "ZBL": 0.4903, "Kr–C": 0.4788, "Molière": 0.516}, "formulas'_errors_in_%_of_r²SCAN's_distance": {"ZBL": -0.1, "Kr–C": -2.4, "Molière": 5.2}, "of_the_methods_but_Hartree–Fock": {"spread_in_%_of_r²SCAN's_distance": 0.2, "against_ZBL": "they disagree on the sign"}}]}, "momentum_transfer_cross_section": {"about": "The classical scattering integral of 1 − cos θ over the impact area, at that energy in the centre-of-mass frame, by our own quadrature. A calculated curve counts only where it's positive, so the pair's attraction is left out. The nuclear stopping is the energy that the moving atom loses to one at rest, integrated over the impact area, and so is that area times half its loss in a head-on collision. It's for the elements' mean masses, and leaves out electronic stopping.", "values": [{"energy_eV": 100, "area_Å²": {"r²SCAN": 5.25, "LDA": 5.17, "PBE0": 5.24, "ωB97M-V": 5.25, "Hartree–Fock": 5.34, "MP2": 5.25, "CCSD(T)": 5.28, "ZBL": 5.32, "Kr–C": 4.82, "Molière": 5.29}, "formulas'_errors_in_%_of_r²SCAN's_area": {"ZBL": 1.4, "Kr–C": -8.2, "Molière": 0.9}, "nuclear_stopping": {"Zr on In": {"energy_in_the_laboratory_eV": 179, "eV_Å²": {"r²SCAN": 465.0, "ZBL": 471.0}}, "In on Zr": {"energy_in_the_laboratory_eV": 226, "eV_Å²": {"r²SCAN": 585.0, "ZBL": 593.0}}}}, {"energy_eV": 300, "area_Å²": {"r²SCAN": 3.26, "LDA": 3.23, "PBE0": 3.25, "ωB97M-V": 3.26, "Hartree–Fock": 3.28, "ZBL": 3.29, "Kr–C": 3.06, "Molière": 3.49}, "formulas'_errors_in_%_of_r²SCAN's_area": {"ZBL": 0.9, "Kr–C": -6.0, "Molière": 7.1}, "nuclear_stopping": {"Zr on In": {"energy_in_the_laboratory_eV": 538, "eV_Å²": {"r²SCAN": 865.0, "ZBL": 873.0}}, "In on Zr": {"energy_in_the_laboratory_eV": 678, "eV_Å²": {"r²SCAN": 1090.0, "ZBL": 1100.0}}}}, {"energy_eV": 1000, "area_Å²": {"r²SCAN": 1.83, "LDA": 1.83, "PBE0": 1.83, "ωB97M-V": 1.83, "Hartree–Fock": 1.84, "ZBL": 1.81, "Kr–C": 1.71, "Molière": 2.01}, "formulas'_errors_in_%_of_r²SCAN's_area": {"ZBL": -1.4, "Kr–C": -6.9, "Molière": 9.7}, "nuclear_stopping": {"Zr on In": {"energy_in_the_laboratory_eV": 1795, "eV_Å²": {"r²SCAN": 1620.0, "ZBL": 1600.0}}, "In on Zr": {"energy_in_the_laboratory_eV": 2259, "eV_Å²": {"r²SCAN": 2040.0, "ZBL": 2020.0}}}}, {"energy_eV": 3000, "area_Å²": {"r²SCAN": 0.982, "LDA": 0.979, "PBE0": 0.981, "ωB97M-V": 0.982, "Hartree–Fock": 0.984, "ZBL": 0.964, "Kr–C": 0.917, "Molière": 1.08}, "formulas'_errors_in_%_of_r²SCAN's_area": {"ZBL": -1.8, "Kr–C": -6.7, "Molière": 10.3}, "nuclear_stopping": {"Zr on In": {"energy_in_the_laboratory_eV": 5384, "eV_Å²": {"r²SCAN": 2610.0, "ZBL": 2560.0}}, "In on Zr": {"energy_in_the_laboratory_eV": 6776, "eV_Å²": {"r²SCAN": 3280.0, "ZBL": 3220.0}}}}]}, "electronic_states": {"about": "In r²SCAN. The screening is the energy as a share of the bare nuclei's repulsion. The spin is the excess of electrons with one spin over those with the other, or 2S. Where S² is well over S(S + 1), the determinant mixes several spin states, and its spin needn't be the true ground state's. Other methods' spins are given where their lowest configuration's differs. A dipole is positive if the second atom's end is. The next configuration's energy is over the lowest's, and is given only where one that was run lies within 1 eV. It has to differ in its numbers of σ, π, δ or φ electrons, or of doubly filled orbitals.", "values": [{"distance_Å": 0.3, "screening": 0.122, "electrons": "33 σ, 38 π, 14 δ, 4 φ", "spin": 5, "S²": 8.76, "highest_filled_level_eV": -4.71, "dipole_D": -1.23, "next_configuration_eV": 0.58, "starts_tried": 19}, {"distance_Å": 0.35, "screening": 0.0977, "electrons": "33 σ, 38 π, 14 δ, 4 φ", "spin": 5, "S²": 8.76, "highest_filled_level_eV": -4.42, "dipole_D": -2.87, "next_configuration_eV": 0.72, "starts_tried": 22}, {"distance_Å": 0.4, "screening": 0.0771, "electrons": "36 σ, 36 π, 13 δ, 4 φ", "spin": 1, "S²": 0.76, "highest_filled_level_eV": -4.06, "dipole_D": 0.27, "spin_in_other_methods": {"Hartree–Fock": 3}, "next_configuration_eV": 0.36, "starts_tried": 23}, {"distance_Å": 0.45, "screening": 0.0616, "electrons": "36 σ, 36 π, 14 δ, 3 φ", "spin": 3, "S²": 3.76, "highest_filled_level_eV": -3.74, "dipole_D": -0.96, "spin_in_other_methods": {"Hartree–Fock": 5}, "next_configuration_eV": 0.57, "starts_tried": 25}, {"distance_Å": 0.5, "screening": 0.0503, "electrons": "36 σ, 37 π, 14 δ, 2 φ", "spin": 5, "S²": 8.77, "highest_filled_level_eV": -4.13, "dipole_D": -3.1, "starts_tried": 23}, {"distance_Å": 0.6, "screening": 0.0348, "electrons": "36 σ, 38 π, 15 δ", "spin": 3, "S²": 3.78, "highest_filled_level_eV": -3.44, "dipole_D": -4.29, "next_configuration_eV": 0.14, "starts_tried": 26}, {"distance_Å": 0.7, "screening": 0.0242, "electrons": "36 σ, 39 π, 14 δ", "spin": 3, "S²": 3.77, "highest_filled_level_eV": -3.63, "dipole_D": -5.06, "spin_in_other_methods": {"Hartree–Fock": 5}, "next_configuration_eV": 0.49, "starts_tried": 20}, {"distance_Å": 0.8, "screening": 0.0164, "electrons": "36 σ, 39 π, 14 δ", "spin": 3, "S²": 3.77, "highest_filled_level_eV": -3.5, "dipole_D": -4.82, "spin_in_other_methods": {"Hartree–Fock": 5}, "next_configuration_eV": 0.5, "starts_tried": 20}, {"distance_Å": 0.9, "screening": 0.0113, "electrons": "36 σ, 39 π, 14 δ", "spin": 3, "S²": 3.77, "highest_filled_level_eV": -3.49, "dipole_D": -5.26, "spin_in_other_methods": {"Hartree–Fock": 5}, "next_configuration_eV": 0.45, "starts_tried": 18}, {"distance_Å": 1.0, "screening": 0.00797, "electrons": "36 σ, 39 π, 14 δ", "spin": 3, "S²": 3.77, "highest_filled_level_eV": -3.48, "dipole_D": -5.82, "spin_in_other_methods": {"Hartree–Fock": 5}, "next_configuration_eV": 0.31, "starts_tried": 20}, {"distance_Å": 1.1, "screening": 0.00576, "electrons": "36 σ, 39 π, 14 δ", "spin": 3, "S²": 3.77, "highest_filled_level_eV": -3.44, "dipole_D": -6.25, "spin_in_other_methods": {"Hartree–Fock": 5}, "next_configuration_eV": 0.13, "starts_tried": 20}, {"distance_Å": 1.2, "screening": 0.00422, "electrons": "37 σ, 38 π, 14 δ", "spin": 5, "S²": 8.76, "highest_filled_level_eV": -3.94, "dipole_D": -1.19, "spin_in_other_methods": {"LDA": 3, "PBE0": 3, "ωB97M-V": 3, "MP2": 3, "CCSD(T)": 3}, "next_configuration_eV": 0.01, "starts_tried": 19}, {"distance_Å": 1.3, "screening": 0.0031, "electrons": "37 σ, 38 π, 14 δ", "spin": 5, "S²": 8.76, "highest_filled_level_eV": -4.01, "dipole_D": -1.54, "spin_in_other_methods": {"LDA": 3, "PBE0": 3, "ωB97M-V": 3, "MP2": 3}, "next_configuration_eV": 0.07, "starts_tried": 19}, {"distance_Å": 1.4, "screening": 0.00228, "electrons": "37 σ, 38 π, 14 δ", "spin": 5, "S²": 8.76, "highest_filled_level_eV": -4.03, "dipole_D": -1.74, "spin_in_other_methods": {"LDA": 3, "PBE0": 3, "ωB97M-V": 3, "MP2": 3, "CCSD(T)": 3}, "next_configuration_eV": 0.06, "starts_tried": 19}, {"distance_Å": 1.5, "screening": 0.00167, "electrons": "37 σ, 39 π, 13 δ", "spin": 3, "S²": 3.77, "highest_filled_level_eV": -4.0, "dipole_D": -3.94, "spin_in_other_methods": {"LDA": 1, "PBE0": 1, "ωB97M-V": 1, "Hartree–Fock": 5, "MP2": 1, "CCSD(T)": 1}, "next_configuration_eV": 0.01, "starts_tried": 21}, {"distance_Å": 1.6, "screening": 0.0012, "electrons": "37 σ, 39 π, 13 δ", "spin": 3, "S²": 3.77, "highest_filled_level_eV": -4.04, "dipole_D": -3.15, "spin_in_other_methods": {"LDA": 1, "PBE0": 1, "ωB97M-V": 1, "Hartree–Fock": 5, "MP2": 1, "CCSD(T)": 1}, "next_configuration_eV": 0.0, "starts_tried": 24}, {"distance_Å": 1.8, "screening": 0.000602, "electrons": "37 σ, 40 π, 12 δ", "spin": 1, "S²": 0.79, "highest_filled_level_eV": -3.85, "dipole_D": -3.49, "spin_in_other_methods": {"Hartree–Fock": 3}, "next_configuration_eV": 0.01, "starts_tried": 21}, {"distance_Å": 2.0, "screening": 0.000265, "electrons": "37 σ, 39 π, 13 δ", "spin": 3, "S²": 3.8, "highest_filled_level_eV": -3.74, "dipole_D": -1.69, "spin_in_other_methods": {"LDA": 1, "PBE0": 1, "ωB97M-V": 1, "Hartree–Fock": 5, "MP2": 5, "CCSD(T)": 1}, "next_configuration_eV": 0.0, "starts_tried": 20}, {"distance_Å": 2.2, "screening": 4.61e-05, "electrons": "38 σ, 38 π, 13 δ", "spin": 5, "S²": 8.76, "highest_filled_level_eV": -3.81, "dipole_D": -1.97, "spin_in_other_methods": {"LDA": 1}, "next_configuration_eV": 0.34, "starts_tried": 24}, {"distance_Å": 2.4, "screening": -8.11e-05, "electrons": "38 σ, 38 π, 13 δ", "spin": 5, "S²": 8.76, "highest_filled_level_eV": -3.79, "dipole_D": -2.32, "next_configuration_eV": 0.55, "starts_tried": 18}, {"distance_Å": 2.6, "screening": -0.000146, "electrons": "38 σ, 38 π, 13 δ", "spin": 5, "S²": 8.76, "highest_filled_level_eV": -3.73, "dipole_D": -2.51, "spin_in_other_methods": {"ωB97M-V": 3, "CCSD(T)": 3}, "next_configuration_eV": 0.33, "starts_tried": 20}]}, "convergence_with_the_basis": [{"distance_Å": 0.5, "r²SCAN_eV": {"double_zeta": 2858.2, "triple_zeta": 2837.4, "quadruple_zeta": 2827.0}, "triple_over_quadruple_in_%": 0.4}, {"distance_Å": 0.9, "r²SCAN_eV": {"double_zeta": 356.9, "triple_zeta": 353.7, "quadruple_zeta": 352.4}, "triple_over_quadruple_in_%": 0.4}, {"distance_Å": 1.5, "r²SCAN_eV": {"double_zeta": 31.58, "triple_zeta": 31.33, "quadruple_zeta": 31.11}, "triple_over_quadruple_in_%": 0.7}, {"distance_Å": 2.0, "r²SCAN_eV": {"double_zeta": 3.699, "triple_zeta": 3.737, "quadruple_zeta": 3.704}, "triple_over_quadruple_in_%": 0.9}], "against_VASP": {"about": "How close VASP's PAW files can come. These are other runs than those above: r²SCAN without spin and with Fermi smearing of 0.3 eV, for the pair and its atoms, so that both codes treat spin and occupations alike. The values are free energies. VASP had its PBE-made files, a cubic box of 11 Å and the stated cutoff. Its error is against PySCF with all electrons, and includes those of its frozen cores, its overlapping spheres, its cutoff and its box, and that of PySCF's basis. The box's reached 3.5% in tests with Cs, at 3 eV. VASP's error is given as a percentage only where the all-electron repulsion is over 3 eV. A null is a run that didn't converge or finish, as VASP's may not where its spheres overlap far.", "values": [{"distance_Å": 1.0, "all_electrons_eV": 224.6, "VASP_eV": {"Zr_sv and In at 400 eV": 99.85, "Zr_sv and In_d at 400 eV": 126.5, "Zr_sv_GW and In_sv_GW at 900 eV": 247.3}, "error_in_%": {"Zr_sv and In at 400 eV": -55.5, "Zr_sv and In_d at 400 eV": -43.7, "Zr_sv_GW and In_sv_GW at 900 eV": 10.1}}, {"distance_Å": 1.1, "all_electrons_eV": 147.5, "VASP_eV": {"Zr_sv and In at 400 eV": 74.86, "Zr_sv and In_d at 400 eV": 91.09, "Zr_sv_GW and In_sv_GW at 900 eV": 158.0}, "error_in_%": {"Zr_sv and In at 400 eV": -49.3, "Zr_sv and In_d at 400 eV": -38.2, "Zr_sv_GW and In_sv_GW at 900 eV": 7.1}}, {"distance_Å": 1.2, "all_electrons_eV": 98.94, "VASP_eV": {"Zr_sv and In at 400 eV": 57.87, "Zr_sv and In_d at 400 eV": 69.5, "Zr_sv_GW and In_sv_GW at 900 eV": 102.8}, "error_in_%": {"Zr_sv and In at 400 eV": -41.5, "Zr_sv and In_d at 400 eV": -29.8, "Zr_sv_GW and In_sv_GW at 900 eV": 3.9}}, {"distance_Å": 1.3, "all_electrons_eV": 67.03, "VASP_eV": {"Zr_sv and In at 400 eV": 46.24, "Zr_sv and In_d at 400 eV": 52.36, "Zr_sv_GW and In_sv_GW at 900 eV": 68.24}, "error_in_%": {"Zr_sv and In at 400 eV": -31.0, "Zr_sv and In_d at 400 eV": -21.9, "Zr_sv_GW and In_sv_GW at 900 eV": 1.8}}, {"distance_Å": 1.4, "all_electrons_eV": 45.5, "VASP_eV": {"Zr_sv and In at 400 eV": 37.34, "Zr_sv and In_d at 400 eV": 38.35, "Zr_sv_GW and In_sv_GW at 900 eV": 45.78}, "error_in_%": {"Zr_sv and In at 400 eV": -17.9, "Zr_sv and In_d at 400 eV": -15.7, "Zr_sv_GW and In_sv_GW at 900 eV": 0.6}}, {"distance_Å": 1.5, "all_electrons_eV": 30.78, "VASP_eV": {"Zr_sv and In at 400 eV": 29.28, "Zr_sv and In_d at 400 eV": 27.55, "Zr_sv_GW and In_sv_GW at 900 eV": 30.78}, "error_in_%": {"Zr_sv and In at 400 eV": -4.9, "Zr_sv and In_d at 400 eV": -10.5, "Zr_sv_GW and In_sv_GW at 900 eV": 0.0}}, {"distance_Å": 1.6, "all_electrons_eV": 20.65, "VASP_eV": {"Zr_sv and In at 400 eV": 21.73, "Zr_sv and In_d at 400 eV": 19.41, "Zr_sv_GW and In_sv_GW at 900 eV": 20.59}, "error_in_%": {"Zr_sv and In at 400 eV": 5.2, "Zr_sv and In_d at 400 eV": -6.0, "Zr_sv_GW and In_sv_GW at 900 eV": -0.3}}, {"distance_Å": 1.8, "all_electrons_eV": 8.796, "VASP_eV": {"Zr_sv and In at 400 eV": 10.14, "Zr_sv and In_d at 400 eV": 8.789, "Zr_sv_GW and In_sv_GW at 900 eV": 8.757}, "error_in_%": {"Zr_sv and In at 400 eV": 15.2, "Zr_sv and In_d at 400 eV": -0.1, "Zr_sv_GW and In_sv_GW at 900 eV": -0.4}}, {"distance_Å": 2.0, "all_electrons_eV": 3.087, "VASP_eV": {"Zr_sv and In at 400 eV": 3.697, "Zr_sv and In_d at 400 eV": 3.155, "Zr_sv_GW and In_sv_GW at 900 eV": 3.071}, "error_in_%": {"Zr_sv and In at 400 eV": 19.8, "Zr_sv and In_d at 400 eV": 2.2, "Zr_sv_GW and In_sv_GW at 900 eV": -0.5}}, {"distance_Å": 2.2, "all_electrons_eV": 0.359, "VASP_eV": {"Zr_sv and In at 400 eV": 0.567, "Zr_sv and In_d at 400 eV": 0.396, "Zr_sv_GW and In_sv_GW at 900 eV": 0.361}}, {"distance_Å": 2.4, "all_electrons_eV": -0.902, "VASP_eV": {"Zr_sv and In at 400 eV": -0.836, "Zr_sv and In_d at 400 eV": -0.877, "Zr_sv_GW and In_sv_GW at 900 eV": -0.889}}]}, "notes_on_the_results": {"doubts": ["At 1.8, 2.6 Å a coupled-cluster amplitude is over 0.25, so one determinant describes the pair poorly, and MP2 and CCSD(T) are less sure there."]}, "run_times": ["a free atom's levels in PySCF, in r²SCAN and then Hartree–Fock, to choose its frozen core, 2 runs (1 atoms): 3 to 7 s each on 16 vCPUs (AMD EPYC).", "all-electron runs of a free atom in PySCF: a search of its configurations in r²SCAN, and then LDA, PBE0, ωB97M-V, Hartree–Fock, MP2 and CCSD(T), 2 runs (1 atoms): 30 to 117 s each on 16 vCPUs (AMD EPYC).", "all-electron runs of the pair at each distance in PySCF: a search of its configurations in r²SCAN, and then LDA, PBE0, ωB97M-V, Hartree–Fock, MP2 and CCSD(T) (2 atoms): 7,421 s on 32 vCPUs (AMD EPYC).", "a search of the pair's configurations, in all-electron Hartree–Fock in PySCF (2 atoms): 8,188 s on 16 vCPUs (Intel Xeon).", "all-electron runs of a free atom in PySCF, from each high-spin filling of its s and d orbitals: r²SCAN, LDA, PBE0, ωB97M-V, Hartree–Fock, MP2 and CCSD(T) (1 atoms): 197 s on 16 vCPUs (Intel Xeon).", "all-electron r²SCAN single points without spin in PySCF, of the pair and its atoms (2 atoms): 240 s on 16 vCPUs (Intel Xeon)."]}